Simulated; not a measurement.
{"molecule": "LaPhCl2", "what": "How dichloro(phenyl)lanthanum ionises, takes up an electron and breaks into ions, in the gas", "formula": "C6H5Cl2La", "ligands": {"Ph": "phenyl"}, "about": "Each species is calculated as one molecule in vacuum, in its lowest form found. Molecules are chosen to fill series, and some have never been made.", "note": "LaPhCl2 has 1 further La–C contact at a bonding distance (2.85 Å) and 1 further La–H contact at a bonding distance (2.55 Å).", "series": ["The ions of MPhCl2, in the gas", "The ions of LaCl2X, in the gas", "Ions by the loss of Ph from MPhCl2, in the gas", "Ions by the loss of X from LaCl2X, in the gas", "Ions by the loss of Cl from MPhCl2, in the gas", "Ions by the loss of Cl from LaCl2X, in the gas"], "method": {"program": "PySCF 2.15.1, with density fitting. Our own code converges most of its orbitals, by direct minimisation, moves the atoms, and does some of its sums in a faster order.", "structures": "Relaxed in ωB97X-D3(BJ) and def2-TZVP (def2-SVP on C and H past 12 atoms), with core potentials beyond Kr, and with diffuse s and p functions for an anion. Differences of its forces gave the harmonic vibrations. Hirshfeld's charges and spins rest on spherical, spin-restricted Hartree–Fock atoms in their ground configurations, with fractional fillings.", "search": "A neutral's shapes, conformers and spins were searched with the learned potential OrbMol-v2, and then with DFT. Each ion was relaxed in its likely spins, first in def2-SVP, from the neutral's structure, from forms that the potential proposed and, with up to 8 atoms, from stretched and bent ones. It's the lowest form that any start reached, even if its bonds changed. Other isomers weren't searched for, and may lie lower.", "energies": "Differences of single points on those structures, with all electrons and scalar relativity (X2C), in x2c-TZVPPall with diffuse s, p and d functions (on H, x2c-TZVPall with a diffuse s). Each electronic state is the lowest found in ωB97X-D3(BJ), and the other methods start from it. Open shells are unrestricted, and so is a singlet where that was found to lower it. The main method is ωB97M-V, whose VV10 term is added after convergence, and B2GP-PLYP is a double hybrid. Each species has the spin that is lowest in ωB97M-V, unless all three other functionals put another lower. PBE0, and r²SCAN more so, tend to spread a hole or an extra electron too widely, which makes such ions too stable. An anion counts only if it holds its electron, in ωB97M-V and at its own structure, since the energy of one that doesn't depends on the basis.", "CCSD(T)": "On BHandHLYP's determinant of the same state, in x2c-QZVPPall with diffuse s to f functions (on H, x2c-TZVPPall with diffuse s and p). The empty orbitals are cut to the natural ones with fillings over about 10⁻⁴, and MP2 adds the rest. The valence is correlated, with the outer core of groups 1 to 12 and the filled d shell of groups 13 and 14. It isn't extrapolated to a complete basis.", "shared_terms": "Every method's value includes the same spin–orbit shift, from two-component X2C with Boettger's screening, in a split-valence basis, with 30% exact and 70% non-collinear Slater exchange, whose spin part is scaled where a transition metal's spin would otherwise change. In tests that scaling itself lowered a state by up to 0.14 eV (2% of an ionisation energy), and which states had it isn't recorded. The shift can also miss much of a degenerate level's lowering, which matters most in small radicals of heavy metals. Adiabatic values and thresholds are for 0 K, with the same unscaled zero-point energies. Vertical ones have none. An affinity is positive where the anion lies below the neutral.", "neutrals_whose_search_was_refined_in_PBE0-D3(BJ)_in_dft": ["LaPhCl2", "LaCl2", "Ph"]}, "checks_against_measurements": ["On 24 measured vertical ionisation energies of transition metals' compounds (d⁰ and d¹⁰ halides and oxides, metallocenes and two carbonyls), ωB97M-V is off by a mean of 0.22 eV (2.3%), which passes the limit of 5% that was set beforehand, as do its trends. It had no case like this one, so this counts as unchecked.", "On 23 measured adiabatic ionisation energies of transition metals' compounds (small oxides, carbonyls, Cp compounds and three monofluorides), ωB97M-V is off by a mean of 0.22 eV (2.9%), which passes the limit of 5% that was set beforehand, as do its trends. It had no case like this one, so this counts as unchecked.", "On 36 measured adiabatic electron affinities of transition metals' compounds (mostly oxides and carbonyls, with only two halides), ωB97M-V is off by a mean of 0.20 eV (9.8%), which passes the limit of 12% that was set beforehand, as do its trends. It had no case like this one, so this counts as unchecked.", "On 14 measured vertical detachment energies (two thirds of them of metal halides' closed-shell anions), ωB97M-V is off by a mean of 0.13 eV (2.7%), but that is too few to judge. It gave no value for 1 more. Its mean signed error is -2.0%, and its largest is 0.22 eV. Its differences between related molecules are 17% off, and 5 of the 5 that are clearly not zero have the right sign. The other methods' mean errors are PBE0-D3(BJ) 11.1% on 14, r²SCAN-D4 15.0% on 14, B2GP-PLYP-D3(BJ) 5.4% on 14, CCSD(T) 1.2% on 14.", "On 16 measured thresholds of dissociative ionisation (of halomethanes, three hydrides and three carbonyls), ωB97M-V is off by a mean of 0.25 eV (2.1%), which passes the limit of 3% that was set beforehand, as do its trends. It had no case like this one, so this counts as unchecked.", "Vertical affinities and the other thresholds have no check of their own."], "check_of_the_search": "120 of these molecules, of up to 25 atoms, were drawn at random and calculated again from other starts, with twice the search. Of 63 main-group ones, 59 kept their ionisation energies and adiabatic affinity within 0.05 eV (about 0.5% of an ionisation energy), and in 1 a value changed by over 0.2 eV or only one search found the ion. Of 57 with a transition metal, 54 kept their ionisation energies and adiabatic affinity within 0.05 eV (about 0.5% of an ionisation energy), and in none a value changed by over 0.2 eV or only one search found the ion.", "check_in_a_second_code": "Psi4 1.11 repeated ωB97M-V's single points for 56 small molecules drawn at random, from its own first guess and with no search for the electronic state. Of 99 adiabatic ionisation energies and affinities, 88 agree within 0.02 eV (about 0.2% of an ionisation energy, or 1% of an affinity), and 9 differ by over 0.1 eV. In 8 of those Psi4's total energies are the higher, as they would be if it stopped in a higher state. The median difference is 0.3 meV. ", "doubts": ["Some of these results are doubtful; see the notes after them."], "ionisation": {"vertical_ionisation_energy": {"eV": {"ωB97M-V": 8.95, "PBE0-D3(BJ)": 8.74, "r²SCAN-D4": 8.55, "B2GP-PLYP-D3(BJ)": 8.91, "CCSD(T)": 8.93}, "agreement": "They agree on its sign, and span 0.40 eV (4% of ωB97M-V's).", "of_which_eV": {"spin–orbit": 0.0}}, "adiabatic_ionisation_energy": {"the_ion_is": "rearranged", "eV": {"ωB97M-V": 7.48, "PBE0-D3(BJ)": 7.45, "r²SCAN-D4": 7.33, "B2GP-PLYP-D3(BJ)": 7.45, "CCSD(T)": 7.53}, "agreement": "They agree on its sign, and span 0.20 eV (3% of ωB97M-V's).", "of_which_eV": {"zero-point": 0.01, "spin–orbit": 0.02}}, "the_ion's_relaxation_from_the_neutral's_structure_in_ωB97M-V_eV": -1.5, "the_orbital_that_is_emptied_in_ωB97M-V": {"percent_on": {"C 2p": 64, "La 5d": 13, "C 2s": 9, "H 1s": 4, "beyond the free atoms' filled and partly filled shells": 4}, "rms_radius_Å": 1.7, "without_that_electron_it_is_a": "doublet"}, "notes": ["LaPhCl2⁺ has 1 stretched or broken La–H bond (3.64 Å) and 3 new La–C contacts at a bonding distance (2.95, 2.97, 2.98 Å).", "A spectrum is unlikely to show the adiabatic value, since that form is so unlike the neutral, and a barrier may lie between them."]}, "attachment": {"vertical_electron_affinity": {"eV": {"ωB97M-V": 0.93, "PBE0-D3(BJ)": 1.09, "r²SCAN-D4": 1.1, "B2GP-PLYP-D3(BJ)": 1.05, "CCSD(T)": 1.09}, "agreement": "They agree on its sign, and span 0.17 eV (18% of ωB97M-V's).", "of_which_eV": {"spin–orbit": 0.0}}, "adiabatic_electron_affinity": {"the_ion_is": "rearranged", "eV": {"ωB97M-V": 1.07, "PBE0-D3(BJ)": 1.19, "r²SCAN-D4": 1.19, "B2GP-PLYP-D3(BJ)": 1.17, "CCSD(T)": 1.23}, "agreement": "They agree on its sign, and span 0.16 eV (15% of ωB97M-V's).", "of_which_eV": {"zero-point": 0.02, "spin–orbit": 0.0}}, "anion's_vertical_detachment_energy": {"the_ion_is": "rearranged", "eV": {"ωB97M-V": 1.28, "PBE0-D3(BJ)": 1.39, "r²SCAN-D4": 1.39, "B2GP-PLYP-D3(BJ)": 1.36, "CCSD(T)": 1.41}, "agreement": "They agree on its sign, and span 0.13 eV (10% of ωB97M-V's).", "of_which_eV": {"spin–orbit": 0.0}}, "the_ion's_relaxation_from_the_neutral's_structure_in_ωB97M-V_eV": -0.11, "the_extra_electron's_orbital_in_the_relaxed_anion_in_ωB97M-V": {"percent_on": {"La 5d": 43, "La 6s": 41, "beyond the free atoms' filled and partly filled shells": 14}, "rms_radius_Å": 2.4, "without_that_electron_it_is_a": "singlet"}, "notes": ["LaPhCl2⁻ has 1 stretched or broken La–H bond (3.43 Å).", "A spectrum is unlikely to show the adiabatic value, since that form is so unlike the neutral, and a barrier may lie between them."]}, "breaking": {"a_threshold_is": "The least energy that an electron has to bring, for two parts at rest in their lowest forms. An ion can appear later than that, since no barrier or rate of breaking is calculated, and attachment happens only at the molecule's resonances, which aren't calculated either. A negative threshold means that the step gives out energy. To break a bond into neutrals or an ion pair, an electron usually has to excite the molecule first, which can take several eV more than the energy given. Only the breaks that are listed were calculated, and another, such as one within a ligand or the loss of H2 or HX, may need less.", "breaks": [{"parts": [{"species": "LaCl2", "name": "lanthanum dichloride", "spins": {"LaCl2": "doublet", "LaCl2⁺": "singlet", "LaCl2⁻": "singlet"}, "in_ωB97M-V_eV": {"adiabatic ionisation energy": 5.86, "adiabatic electron affinity": 1.28}}, {"species": "Ph", "name": "phenyl radical", "spins": {"Ph": "doublet", "Ph⁺": "singlet", "Ph⁻": "singlet"}, "in_ωB97M-V_eV": {"adiabatic ionisation energy": 8.08, "adiabatic electron affinity": 1.12}}], "thresholds": [{"bond dissociation energy at 0 K": "LaPhCl2 → LaCl2 + Ph", "eV": {"ωB97M-V": 3.48, "PBE0-D3(BJ)": 3.26, "r²SCAN-D4": 3.13, "B2GP-PLYP-D3(BJ)": 3.42, "CCSD(T)": 3.45}, "agreement": "They agree on its sign, and span 0.35 eV (10% of ωB97M-V's).", "of_which_eV": {"zero-point": -0.05, "spin–orbit": 0.01}}, {"dissociative ionisation": "e⁻ + LaPhCl2 → LaCl2⁺ + Ph + 2 e⁻", "eV": {"ωB97M-V": 9.34, "PBE0-D3(BJ)": 9.2, "r²SCAN-D4": 9.07, "B2GP-PLYP-D3(BJ)": 9.38, "CCSD(T)": 9.39}, "agreement": "They agree on its sign, and span 0.32 eV (3% of ωB97M-V's).", "of_which_eV": {"zero-point": -0.04, "spin–orbit": 0.01}, "dissociation_energy_of_LaPhCl2⁺_into_these_in_ωB97M-V_eV": 1.85}, {"dissociative ionisation": "e⁻ + LaPhCl2 → LaCl2 + Ph⁺ + 2 e⁻", "eV": {"ωB97M-V": 11.56, "PBE0-D3(BJ)": 11.51, "r²SCAN-D4": 11.37, "B2GP-PLYP-D3(BJ)": 11.59, "CCSD(T)": 11.68}, "agreement": "They agree on its sign, and span 0.31 eV (3% of ωB97M-V's).", "of_which_eV": {"zero-point": -0.11, "spin–orbit": 0.01}, "dissociation_energy_of_LaPhCl2⁺_into_these_in_ωB97M-V_eV": 4.08}, {"dissociative attachment": "e⁻ + LaPhCl2 → LaCl2⁻ + Ph", "eV": {"ωB97M-V": 2.2, "PBE0-D3(BJ)": 2.14, "r²SCAN-D4": 1.94, "B2GP-PLYP-D3(BJ)": 2.16, "CCSD(T)": 1.99}, "agreement": "They agree on its sign, and span 0.26 eV (12% of ωB97M-V's).", "of_which_eV": {"zero-point": -0.06, "spin–orbit": 0.0}, "dissociation_energy_of_LaPhCl2⁻_into_these_in_ωB97M-V_eV": 3.27}, {"dissociative attachment": "e⁻ + LaPhCl2 → LaCl2 + Ph⁻", "eV": {"ωB97M-V": 2.36, "PBE0-D3(BJ)": 2.35, "r²SCAN-D4": 2.28, "B2GP-PLYP-D3(BJ)": 2.36, "CCSD(T)": 2.33}, "agreement": "They agree on its sign, and span 0.08 eV (3% of ωB97M-V's).", "of_which_eV": {"zero-point": -0.12, "spin–orbit": 0.01}, "dissociation_energy_of_LaPhCl2⁻_into_these_in_ωB97M-V_eV": 3.43}, {"ion pair": "e⁻ + LaPhCl2 → LaCl2⁺ + Ph⁻ + e⁻", "eV": {"ωB97M-V": 8.21, "PBE0-D3(BJ)": 8.29, "r²SCAN-D4": 8.21, "B2GP-PLYP-D3(BJ)": 8.32, "CCSD(T)": 8.27}, "agreement": "They agree on its sign, and span 0.11 eV (1% of ωB97M-V's).", "of_which_eV": {"zero-point": -0.11, "spin–orbit": 0.01}}]}, {"parts": [{"species": "LaPhCl", "name": "chloro(phenyl)lanthanum", "spins": {"LaPhCl": "doublet", "LaPhCl⁺": "singlet", "LaPhCl⁻": "singlet"}, "in_ωB97M-V_eV": {"adiabatic ionisation energy": 5.21, "adiabatic electron affinity, to LaPhCl⁻ (rearranged)": 0.97}, "notes": ["LaPhCl has 1 further La–C contact at a bonding distance (2.91 Å) and 1 further La–H contact at a bonding distance (2.65 Å).", "LaPhCl⁻ has 1 stretched or broken La–H bond (3.63 Å).", "In the search's def2-SVP, the lowest form with the neutral's bonds is a singlet 0.1 eV higher, which may not be a minimum."]}, {"species": "Cl", "name": "chlorine atom", "spins": {"Cl": "doublet", "Cl⁺": "triplet", "Cl⁻": "singlet"}, "in_ωB97M-V_eV": {"adiabatic ionisation energy": 12.99, "adiabatic electron affinity": 3.59}}], "thresholds": [{"bond dissociation energy at 0 K": "LaPhCl2 → LaPhCl + Cl", "eV": {"ωB97M-V": 5.42, "PBE0-D3(BJ)": 5.28, "r²SCAN-D4": 5.3, "B2GP-PLYP-D3(BJ)": 5.33, "CCSD(T)": 5.28}, "agreement": "They agree on its sign, and span 0.14 eV (3% of ωB97M-V's).", "of_which_eV": {"zero-point": -0.03, "spin–orbit": -0.04}}, {"dissociative ionisation": "e⁻ + LaPhCl2 → LaPhCl⁺ + Cl + 2 e⁻", "eV": {"ωB97M-V": 10.63, "PBE0-D3(BJ)": 10.53, "r²SCAN-D4": 10.56, "B2GP-PLYP-D3(BJ)": 10.62, "CCSD(T)": 10.58}, "agreement": "They agree on its sign, and span 0.10 eV (1% of ωB97M-V's).", "of_which_eV": {"zero-point": -0.02, "spin–orbit": -0.04}, "dissociation_energy_of_LaPhCl2⁺_into_these_in_ωB97M-V_eV": 3.15}, {"dissociative ionisation": "e⁻ + LaPhCl2 → LaPhCl + Cl⁺ + 2 e⁻", "eV": {"ωB97M-V": 18.41, "PBE0-D3(BJ)": 18.25, "r²SCAN-D4": 18.33, "B2GP-PLYP-D3(BJ)": 18.21, "CCSD(T)": 18.18}, "agreement": "They agree on its sign, and span 0.23 eV (1% of ωB97M-V's).", "of_which_eV": {"zero-point": -0.03, "spin–orbit": -0.01}, "dissociation_energy_of_LaPhCl2⁺_into_these_in_ωB97M-V_eV": 10.92}, {"dissociative attachment": "e⁻ + LaPhCl2 → LaPhCl⁻ (rearranged) + Cl", "eV": {"ωB97M-V": 4.45, "PBE0-D3(BJ)": 4.41, "r²SCAN-D4": 4.36, "B2GP-PLYP-D3(BJ)": 4.32, "CCSD(T)": 4.17}, "agreement": "They agree on its sign, and span 0.28 eV (6% of ωB97M-V's).", "of_which_eV": {"zero-point": -0.05, "spin–orbit": -0.06}, "dissociation_energy_of_LaPhCl2⁻_into_these_in_ωB97M-V_eV": 5.52}, {"dissociative attachment": "e⁻ + LaPhCl2 → LaPhCl + Cl⁻", "eV": {"ωB97M-V": 1.83, "PBE0-D3(BJ)": 1.76, "r²SCAN-D4": 1.73, "B2GP-PLYP-D3(BJ)": 1.82, "CCSD(T)": 1.75}, "agreement": "They agree on its sign, and span 0.10 eV (5% of ωB97M-V's).", "of_which_eV": {"zero-point": -0.03, "spin–orbit": 0.0}, "dissociation_energy_of_LaPhCl2⁻_into_these_in_ωB97M-V_eV": 2.9}, {"ion pair": "e⁻ + LaPhCl2 → LaPhCl⁺ + Cl⁻ + e⁻", "eV": {"ωB97M-V": 7.05, "PBE0-D3(BJ)": 7.01, "r²SCAN-D4": 6.98, "B2GP-PLYP-D3(BJ)": 7.11, "CCSD(T)": 7.06}, "agreement": "They agree on its sign, and span 0.13 eV (2% of ωB97M-V's).", "of_which_eV": {"zero-point": -0.02, "spin–orbit": 0.0}}]}], "notes": ["In ωB97M-V the lowest dissociative ionisation here is e⁻ + LaPhCl2 → LaCl2⁺ + Ph + 2 e⁻, at 9.34 eV. It's the lowest in the other methods too.", "In ωB97M-V the lowest dissociative attachment here is e⁻ + LaPhCl2 → LaPhCl + Cl⁻, at 1.83 eV. It's the lowest in the other methods too."]}, "structures": [{"species": "LaPhCl2", "spin": "singlet", "in_ωB97X-D3(BJ)": {"parts": [{"part": "La", "count": 1, "Hirshfeld_charge_e": 0.89}, {"part": "Ph", "count": 1, "distances_Å": {"La–C": 2.431}, "Hirshfeld_charge_e": -0.2}, {"part": "Cl", "count": 2, "distances_Å": {"La–Cl": 2.608}, "Hirshfeld_charge_e": -0.34}], "angles_degrees": {"C–La–Cl": [114, 116], "Cl–La–Cl": [121]}, "zero_point_energy_eV": 2.496, "atoms_Å": "La 0.000 0.000 0.000; C 1.752 0.320 -3.275; C 2.062 -0.455 -4.391; C 1.613 -1.782 -4.484; C 0.855 -2.331 -3.456; C 0.560 -1.526 -2.345; C 0.987 -0.199 -2.213; H 2.117 1.352 -3.233; H 2.661 -0.031 -5.202; H 1.861 -2.383 -5.364; H 0.499 -3.363 -3.516; H -0.053 -2.024 -1.553; Cl 1.758 0.026 1.926; Cl -2.149 1.477 0.147"}}, {"species": "LaPhCl2⁺", "spin": "doublet", "⟨S²⟩_in_ωB97M-V": 0.76, "starts_relaxed": {"by the learned potential": 22, "by DFT": 3}, "in_ωB97X-D3(BJ)": {"parts": [{"part": "La", "count": 1, "Hirshfeld_charge_e": 0.93, "Hirshfeld_spin": 0.02}, {"part": "Ph", "count": 1, "distances_Å": {"La–C": 2.942}, "Hirshfeld_charge_e": 0.58, "Hirshfeld_spin": 0.98}, {"part": "Cl", "count": 2, "distances_Å": {"La–Cl": 2.542}, "Hirshfeld_charge_e": -0.26, "Hirshfeld_spin": 0.0}], "angles_degrees": {"C–La–Cl": [112, 121], "Cl–La–Cl": [114]}, "zero_point_energy_eV": 2.51, "atoms_Å": "La 0.000 0.000 0.000; C 2.642 -0.193 -1.395; C 1.701 -0.186 -2.444; C 0.776 -1.238 -2.566; C 0.791 -2.322 -1.672; C 1.728 -2.353 -0.616; C 2.595 -1.279 -0.533; H 3.372 0.616 -1.283; H 1.677 0.649 -3.150; H 0.037 -1.213 -3.372; H 0.066 -3.134 -1.778; H 1.748 -3.187 0.095; Cl -0.801 1.970 -1.393; Cl -1.805 -1.710 0.522"}}, {"species": "LaPhCl2⁻", "spin": "doublet", "⟨S²⟩_in_ωB97M-V": 0.75, "starts_relaxed": {"by the learned potential": 22, "by DFT": 3}, "in_ωB97X-D3(BJ)": {"parts": [{"part": "La", "count": 1, "Hirshfeld_charge_e": 0.29, "Hirshfeld_spin": 0.94}, {"part": "Ph", "count": 1, "distances_Å": {"La–C": 2.548}, "Hirshfeld_charge_e": -0.46, "Hirshfeld_spin": 0.03}, {"part": "Cl", "count": 2, "distances_Å": {"La–Cl": 2.678}, "Hirshfeld_charge_e": -0.42, "Hirshfeld_spin": 0.01}], "angles_degrees": {"C–La–Cl": [108, 111], "Cl–La–Cl": [118]}, "zero_point_energy_eV": 2.471, "atoms_Å": "La 0.000 0.000 0.000; C 0.720 -0.419 -3.465; C 1.001 -1.088 -4.662; C 1.072 -2.485 -4.681; C 0.863 -3.195 -3.495; C 0.583 -2.504 -2.308; C 0.500 -1.096 -2.245; H 0.668 0.679 -3.495; H 1.163 -0.521 -5.586; H 1.290 -3.016 -5.614; H 0.915 -4.290 -3.496; H 0.417 -3.100 -1.399; Cl -0.889 -1.898 1.667; Cl -1.486 2.199 -0.340"}}], "notes_on_the_results": {"doubts": ["In the reference determinant of CCSD(T), LaPhCl⁻ is a mixture of spins (⟨S²⟩ is 0.51, against 0.00 for a pure singlet), which makes CCSD(T) less sure."]}, "run_times": ["ωB97X-D3(BJ) relaxations of a neutral species, with its vibrations, and its single points in four functionals and with spin–orbit coupling, and its ions at that structure, its Hartree–Fock orbitals and its dipole in small fields, in PySCF, 2 runs (13 to 14 atoms): 1,228 to 1,561 s each on 8 vCPUs (AMD EPYC, Intel Xeon).", "CCSD(T) in a quadruple-zeta basis, in PySCF, 10 runs (13 to 14 atoms): 555 to 13,369 s each on 32 vCPUs (AMD EPYC, Intel Xeon).", "CCSD(T) in a quadruple-zeta basis, in PySCF, with no result as it ran out of memory, 2 runs: 3,652 to 4,222 s each on 32 vCPUs (Intel Xeon).", "CCSD(T) in a quadruple-zeta basis, in PySCF, 2 runs (14 atoms): 16,925 to 19,189 s each on 60 vCPUs (AMD EPYC, Intel Xeon).", "search over the ions' shapes, conformers and spins, with the learned potential OrbMol-v2, 4 runs (3 to 14 atoms): 16 to 65 s each on 4 vCPUs (AMD EPYC).", "ωB97X-D3(BJ) relaxations of a cation, with its vibrations, and its single points in four functionals and with spin–orbit coupling, in PySCF, 2 runs (13 to 14 atoms): 858 to 1,767 s each on 8 vCPUs (AMD EPYC).", "ωB97X-D3(BJ) relaxations of an anion, with its vibrations, and its single points in four functionals and with spin–orbit coupling, in PySCF, 2 runs (13 to 14 atoms): 1,986 to 3,626 s each on 8 vCPUs (AMD EPYC, Intel Xeon).", "ωB97X-D3(BJ) relaxations of a neutral species, with its vibrations, and its single points in four functionals and with spin–orbit coupling, and its ions at that structure, its Hartree–Fock orbitals and its dipole in small fields, in PySCF, 3 runs (1 to 11 atoms): 20 to 1,164 s each on 4 vCPUs (AMD EPYC).", "CCSD(T) in a quadruple-zeta basis, in PySCF, 9 runs (3 to 11 atoms): 60 to 572 s each on 8 vCPUs (AMD EPYC).", "ωB97X-D3(BJ) relaxations of a cation, with its vibrations, and its single points in four functionals and with spin–orbit coupling, in PySCF, 3 runs (1 to 11 atoms): 14 to 620 s each on 4 vCPUs (AMD EPYC).", "ωB97X-D3(BJ) relaxations of an anion, with its vibrations, and its single points in four functionals and with spin–orbit coupling, in PySCF, 3 runs (1 to 11 atoms): 13 to 691 s each on 4 vCPUs (AMD EPYC, Intel Xeon).", "search over shapes, conformers and spins, with the learned potential OrbMol-v2 (13 atoms): 29 s on 4 vCPUs (AMD EPYC).", "CCSD(T) in a quadruple-zeta basis, in PySCF, 3 runs (1 atoms): 6 to 10 s each on 4 vCPUs (AMD EPYC)."]}